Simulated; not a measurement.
{"formula": "FeTa3S6", "space_group": "P6_322", "property": "surface energy and work function", "of": {"face": "(0 0 0 1)", "terminations": ["Fe, with 3 S at 1.52 Å beneath it as cut", "3 S, with 3 Ta at 1.56 Å beneath it as cut"]}, "method": {"name": "r²SCAN on a slab", "program": "dft", "known_error": "In our r²SCAN tests on four faces of Fe and Ni, work functions were 0.25 to 1.0 eV too low, and Fe's mean surface energy matched measurement; other magnets' are untested."}, "notes": ["The slab was started in the crystal's magnetic order, and no other was tried at the face.", "The surface stress is rough: in our test on one face of a metal, it went from 0.8 to 1.9 N/m with the mesh and the thickness.", "The moments are sizes, for each element's outermost atoms, however deep those lie. Each is within a sphere whose radius is about 0.4 of its atom's shortest bond, so a change in that bond at the face changes the value by that alone.", "The cut breaks 10.4 Fe–S (2.44 to 2.46 Å) and 3.5 Fe–Ta (3.10 Å) bonds per nm², for the two new faces together.", "The slab's two sides differ, so its energy and stress are their means, and any pair of numbers is in the order of the terminations.", "The slab is bare and stoichiometric. A learned potential (PET-OMat) chose its cut and starting positions, from which r²SCAN relaxed it, with its middle held. A reconstruction may have been missed, and no other thickness was tried.", "The values leave out spin–orbit coupling.", "The remaining notes are on the crystal's structure and ground state.", "Without a U, r²SCAN can turn an insulating sulfide or selenide with moments into a metal, as r²SCAN did GaV₄S₈ in our tests, though most such metals had no gap in HSE06 either.", "r²SCAN can give a metal moments that are too large, or that the real one lacks, and can choose the wrong order."], "caution": "The crystal's structure or ground state is in some doubt; see the notes after the results.", "values": {"mean_surface_energy_J_per_m2": 0.68, "work_function_eV": [3.03, 5.98], "mean_tensile_surface_stress_averaged_over_directions_N_per_m": -0.4, "outer_atoms_move_out_from_slab_middle_A": [{"Fe": -0.39}, {"S": -0.01}], "moment_within_spheres_of_topmost_atoms_μB": [{"Fe": 2.83}, {"Fe": 3.21}], "their_moment_within_spheres_in_the_crystal_μB": [{"Fe": 3.22}, {"Fe": 3.22}]}, "structure": {"cell": {"a": 5.769, "c": 12.318}, "sites": [["Fe", "2c", "1/3", "2/3", 0.25], ["Ta", "2a", 0, 0, 0], ["Ta", "4f", "1/3", "2/3", 0.5018], ["S", "12i", 0, 0.3324, 0.3732]], "relaxed_in": "r²SCAN", "starting_structure": "a calculated one from the Materials Project", "slab": {"atoms": 40, "thickness_A": 12.3, "surface_cell": {"a": 5.76, "b": 10.0, "gamma": 90.0}}}, "ground_state": {"method": "r²SCAN", "program": "dft", "energy_above_hull_meV_per_atom": 0, "magnetic_order": "antiferromagnetic"}, "notes_on_the_results": {"notes": ["Another cut of this face gives 0.6 J/m².", "The remaining notes are on the crystal's structure and ground state.", "A non-collinear magnetic order, of which none was calculated, is likely to be lower.", "In its magnetic order, a distortion shifts atoms by up to 0.01 Å, which is averaged out in the structure that is given."]}, "run_times": {"this_property": ["The learned potential PET-OMat, first guess at the structure, which DFT may not use (40 atoms): 13 s on 4 vCPUs (AMD EPYC).", "The learned potential PET-OMat, screening and relaxations of candidate slabs, 5 runs: from 8 s (at most 96 atoms) to 3.7 min (at most 96 atoms, 5 faces) on 16 vCPUs, summing to 9.5 min.", "r²SCAN relaxation in a fixed cell, 4 runs (spin-polarised, cell with vacuum): from 3.0 min (40 atoms, 28 k-points, 4 steps) to 8.5 min (80 atoms, 21 k-points, 6 steps) on 16 vCPUs (AMD EPYC), summing to 23 min.", "r²SCAN relaxation in a fixed cell, 2 runs (120 atoms, 12 k-points, spin-polarised, cell with vacuum): 9.7 min (7 steps) and 30 min (14 steps) on 32 vCPUs (AMD EPYC).", "r²SCAN single point, 5 runs (spin-polarised): from 3.4 min (40 atoms, 350 k-points) to 10 min (40 atoms, 60 k-points, cell with vacuum) on 16 vCPUs (AMD EPYC), summing to 34 min.", "r²SCAN single point, 4 runs (spin-polarised): from 5.9 min (40 atoms, 300 k-points) to 17 min (120 atoms, 20 k-points, cell with vacuum) on 32 vCPUs (AMD EPYC), summing to 50 min.", "Together these used 66 vCPU-hours.", "These runs were for 6 cuts of its faces together."]}}